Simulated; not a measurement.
{"formula": "CuFe3(PO4)4", "space_group": "Pm", "property": "band gap", "method": {"name": "HSE06, without phonons or spin–orbit coupling", "program": "dft", "known_error": "In our tests on 44 magnetic insulators of 3d metals, HSE06 missed the measured gap, mostly an edge of absorption, by 0.7 eV on average, and was usually too wide."}, "notes": ["The least direct gap is taken within one spin.", "HSE06 can hold up moments and open a false gap in a compound that is really a metal, as many with one d electron or a mixed valence are.", "Coordinates of k are in the reciprocal axes of the conventional cell.", "The remaining notes are on the crystal's structure and ground state.", "r²SCAN binds monovalent Cu in oxides too weakly against divalent Cu and the metal, by about 0.1 eV for each Cu atom in our test against measurement. So it makes Cu₂O unstable against CuO and Cu, though the real one is stable.", "r²SCAN+U can choose the wrong magnetic order, or give one to a crystal that really has none."], "values": {"band_gap_eV": 1.38, "gap_type": "indirect, but nearly direct", "valence_top_at": "zone-boundary point k = (0.5, 0, 0)", "conduction_bottom_at": "zone-boundary point k = (0, 0.5, 0.5)", "least_direct_gap_eV": 1.4, "least_direct_gap_at": "zone-boundary point k = (0, 0.5, 0)", "sizes_of_the_largest_moments_within_atomic_spheres_μB": {"Fe": 4.01, "Cu": 1.09, "O": 0.11}}, "structure": {"cell": {"a": 4.769, "b": 5.774, "c": 9.792, "beta": 90.45}, "sites": [["Cu", "1a", 0.0083, 0, -0.0003], ["Fe", "1a", 0.4121, 0, 0.4968], ["Fe", "1b", 0.5058, 0.5, 0.9535], ["Fe", "1b", 0.9098, 0.5, 0.4491], ["P", "1a", 0.554, 0, 0.8209], ["P", "1a", 0.856, 0, 0.313], ["P", "1b", 0.0636, 0.5, 0.1323], ["P", "1b", 0.3604, 0.5, 0.6311], ["O", "1a", 0.1689, 0, 0.3392], ["O", "1a", 0.2391, 0, 0.8405], ["O", "1a", 0.6174, 0, 0.6694], ["O", "1a", 0.7854, 0, 0.1622], ["O", "1b", 0.1281, 0.5, 0.2839], ["O", "1b", 0.3007, 0.5, 0.7829], ["O", "1b", 0.6728, 0.5, 0.6066], ["O", "1b", 0.7502, 0.5, 0.109], ["O", "2c", 0.2133, 0.2939, 0.0578], ["O", "2c", 0.2111, 0.2938, 0.5563], ["O", "2c", 0.7059, 0.2055, 0.8961], ["O", "2c", 0.7095, 0.2058, 0.39]], "relaxed_in": "r²SCAN+U (U = 2.5 eV on Fe)", "starting_structure": "a calculated one from the Materials Project"}, "ground_state": {"method": "r²SCAN+U", "program": "dft", "energy_above_hull_meV_per_atom": 30, "band_gap_eV": 0.57, "magnetic_order": "ferrimagnetic"}, "notes_on_the_results": {"notes": ["Both edges belong to the majority spin."]}, "run_times": {"this_property": ["HSE06 single point with band energies (24 atoms, 30 k-points, bands at 8 k-points, spin-polarised): 71 s on 16 vCPUs (AMD EPYC)."]}}